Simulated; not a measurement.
{"fragment": "cyclo[CH(SiH2)CHCHCHCH]", "formula": "SiC5H7", "face": "hexagonal MoSi₂(10-11)", "about": "Part of a network of reactions for the thermal atomic layer deposition of MoSi2 on itself. The slab was cut from the crystal at rev-vdW-DF2's lattice (a = 4.612, c = 6.600 Å), and is 6.8 Å thick, with its lowest 45% of atoms held and Si outermost. In rev-vdW-DF2 it had the lowest surface energy, by only 0.7%, of 24 endings of 6 low-index faces that aren't polar, each in its smallest cell, at chemical potentials midway between those of the film's equilibria with its two neighbouring solids. In rev-vdW-DF2's tests of this slab with Cl, CO and an adatom, a finer k-mesh than the energies' moved an energy of adsorption by up to 0.02 eV (1.5%), a wider cell (where the site was the same) by 0.02 eV (1.3%), and more held layers by 0.03 eV (2.0%), where the percentages are of those energies' mean size. The solid MoSi2 of a cycle's reactions is the usual form, against which this one's static energy is +0.028 eV an atom in rev-vdW-DF2. The film is taken to be this form of the crystal, though it may grow in another, or be amorphous.", "method": "Plane-wave PAW DFT. rev-vdW-DF2 made the structures and vibrations, from starts that learned potentials proposed, and r²SCAN+rVV10, optB88-vdW and RPBE are single points on those structures. optB88-vdW is close kin to rev-vdW-DF2, so their agreement shows little, and RPBE has no dispersion, so it binds large fragments too weakly. A star marks what is adsorbed. Each fragment is alone in its cell on a clean face, where a film that grows is crowded and rough. Energies are electronic, with no zero-point energy unless they say so. The slab is Mo18Si42, with its lowest 27 atoms held, in a cell of 1.07 nm² by 25 Å, with a dipole correction. Its k-mesh is 2×2 shifted for structures and 3×3 for energies, which are extrapolated from a Gaussian smearing of 0.2 eV. Each energy had a search for lower electronic states. rev-vdW-DF2's also tested for a magnet, and the other methods have spin only where it found one. Free molecules and solids were relaxed in rev-vdW-DF2 too, in cells and meshes of their own, and each method has one cutoff for them and the slab. Atoms count as bonded within 1.22 times the sum of their covalent radii plus 0.1 Å, and hollows of different stacking aren't told apart. Wavenumbers are with the slab held still, so by the reduced mass the stretch of a bond to one of its atoms is too low, by up to about half where that atom is much the lighter.", "search": "The learned potential PET-MAD relaxed 112 starts, which were made by docking it at random sites. It then tried 96 changes to the lowest. Another learned potential relaxed 144 more starts. DFT relaxed 5 of the proposed structures.", "known_errors": ["Against 9 binding energies of H, O and small molecules on Ru, Rh and Ir, derived from measurements, the mean absolute error was 0.33 eV (29% of the mean size) in rev-vdW-DF2, 0.49 (43%) in r²SCAN+rVV10, 0.33 (29%) in optB88-vdW and 0.29 (25%) in RPBE. In rev-vdW-DF2, all of them were too strong. RPBE's error is mostly that of NH₃ and two alkanes, which it binds too weakly or not at all. In rev-vdW-DF2, 7 differences between them of over 0.2 eV (0.61 on average) were 25% off, and 100% had the right sign. So rev-vdW-DF2 missed our pass mark (0.2 eV and 25%, with differences under 50% off and 85% right in sign). Trends between faces are barely tested. No measured case had a halogen, a precursor or a large ligand, or was on Mo or a compound.", "A random 75 early fragments were searched again, about three times as hard and from another seed. In rev-vdW-DF2 that found a state over 0.1 eV lower (3% of a mean formation energy) in 6 of them, by at most 0.8 eV. The larger ones among them had had about 50 to 65 starts on PET-MAD, where later ones have 112."], "first_starts_that_became_something_else_on_PET-MAD": {"[CH]1[CH][CH]2[SiH2][CH]2[CH]1*": 10, "cyclo[CH(SiH)CHCHCHCH]* + H*": 8, "(Cp)* + SiH2*": 1, "cyclo[C(SiH2)CHCHCHCH]* + H*": 1, "others": 1}, "formation_energy_eV": {"reaction": "SiH4(g) + 5 CH4(g) → cyclo[CH(SiH2)CHCHCHCH]* + 8.5 H2(g)", "rev-vdW-DF2": 4.2, "r²SCAN+rVV10": 4.81, "optB88-vdW": 4.44, "RPBE": 6.28, "range": "2.08 eV, 42% of their mean size (0.61 eV without RPBE)", "signs": "agree"}, "in_rev-vdW-DF2": {"bonded": "Si to 2 Mo and 2 Si; H to 1 Mo; C to 1 Si (×2)", "bonds_to_the_slab_Å": {"Si1–Mo(s)": [2.54, 2.69], "Si1–Si(s)": [2.79, 2.85], "H3–Mo(s)": [1.82], "C6–Si(s)": [2.02], "C12–Si(s)": [1.96]}, "own_bonds_Å": {"Si1–H2": 1.51, "Si1–H3": 1.76, "Si1–C4": 1.93, "C4–C6": 1.54, "C6–C8": 1.49, "C8–C10": 1.35, "C4–C12": 1.55, "C10–C12": 1.5}, "bader_charge_e": -1.2, "bader_charges_e": {"Si1": 1.53, "C4": -0.6, "C6": -0.5, "C8": -0.04, "C10": -0.05, "C12": -0.55}, "work_function_eV": {"clean": 5.07, "with_it": 4.42}, "d_band_centre_of_the_bonded_atoms_when_clean_eV": -0.19, "largest_move_of_a_slab_atom_Å": 0.33, "poses_and_their_eV_above_it_on_the_structures_mesh": [["Si to 2 Mo and 2 Si; H to 1 Mo; C to 1 Si (×2)", 0.0], ["Si to 2 Mo and 1 Si; H to 1 Mo; C to 1 Si (×2)", 0.0], ["Si to 1 Mo and 1 Si; C to 1 Si (×2)", 0.29], ["Si to 2 Mo and 1 Si; H to 1 Mo; C to 1 Si (×2); C to 1 Mo (×2)", 0.34], ["Si to 1 Si; C to 1 Si (×2)", 0.47]], "structure_Å": "Si1 0.00 0.00 0.68; H2 -1.10 -0.62 1.52; H3 -0.40 1.71 0.72; C4 1.45 0.26 1.93; H5 1.06 0.29 2.96; C6 2.16 1.57 1.56; H7 1.63 2.49 1.85; C8 3.52 1.41 2.12; H9 4.21 2.24 2.30; C10 3.81 0.10 2.30; H11 4.76 -0.31 2.62; C12 2.64 -0.73 1.86; H13 2.49 -1.69 2.37; Mo(s) 0.79 -0.82 -1.59; Mo(s) -0.58 1.96 -1.07; Si(s) 2.05 1.51 -0.45; Si(s) -1.33 -2.14 -0.65; Si(s) 2.80 -0.96 -0.08"}, "run_times": ["a search for a fragment's poses with the learned potential PET-MAD (73 atoms): 461 s on 16 vCPUs (AMD EPYC).", "relaxations with a learned potential, and not DFT (73 atoms): 27 s on one shared H100.", "rev-vdW-DF2 relaxation of a slab, 6 runs (60 to 73 atoms): 35 to 286 s each on 16 vCPUs (Intel Xeon).", "rev-vdW-DF2 single point on a slab, with a search for lower electronic states, 4 runs (60 to 73 atoms): 21 to 159 s each on 16 vCPUs (AMD EPYC, Intel Xeon).", "r²SCAN+rVV10 single point on a slab, with a search for lower electronic states, 2 runs (60 to 73 atoms): 94 to 145 s each on 16 vCPUs (Intel Xeon).", "optB88-vdW single point on a slab, with a search for lower electronic states, 2 runs (60 to 73 atoms): 38 to 50 s each on 16 vCPUs (Intel Xeon).", "RPBE single point on a slab, with a search for lower electronic states, 2 runs (60 to 73 atoms): 25 to 33 s each on 16 vCPUs (AMD EPYC, Intel Xeon).", "rev-vdW-DF2 force constants of an adsorbate by finite differences in the DFT code, 3 runs (73 atoms): 505 to 1,066 s each on 16 vCPUs (Intel Xeon)."]}